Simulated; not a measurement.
{"formula": "Nb4Ni5Sn5", "space_group": "I-4", "property": "band gap", "method": {"name": "HSE06, without phonons or spin–orbit coupling, but for the values that name the coupling", "program": "dft", "known_error": "In our tests on eight compounds of Cr, Fe, Co or Ni without moments, HSE06's gap was always wider than the measured one, by 0.5 to 2.3 eV, about as much as it lay above plain r²SCAN's."}, "notes": ["The change that spin–orbit coupling makes to the gap is from HSE06 made self-consistent with it.", "Coordinates of k are in the reciprocal axes of the conventional cell."], "structure": {"cell": {"a": 9.359, "c": 5.948}, "sites": [["Nb", "8g", 0.098, 0.1994, 0.2544], ["Ni", "2a", 0, 0, 0], ["Ni", "8g", 0.1073, 0.7132, 0.4772], ["Sn", "2c", 0, 0.5, 0.25], ["Sn", "8g", 0.09, 0.2193, 0.7568]], "relaxed_in": "r²SCAN", "starting_structure": "a calculated one from the Open Quantum Materials Database"}, "values": {"band_gap_eV": 0.68, "gap_type": "indirect", "valence_top_at": "zone-boundary point k = (0.5, 0, 0.5)", "conduction_bottom_at": "zone-boundary point k = (1, 0, 0)", "least_direct_gap_eV": 0.92, "least_direct_gap_at": "zone-boundary point k = (0.5, 0.5, 0)", "band_gap_with_spin_orbit_eV": 0.68, "least_direct_gap_with_spin_orbit_eV": 0.84}, "ground_state": {"method": "r²SCAN", "program": "dft", "energy_above_hull_meV_per_atom": 0, "band_gap_eV": 0.67, "band_gap_with_spin_orbit_eV": 0.67, "magnetic_order": "none"}, "run_times": {"this_property": ["HSE06 single point with band energies (14 atoms, 81 k-points, bands at 7 k-points): 71 s on 16 vCPUs (AMD EPYC).", "HSE06 single point with band energies (14 atoms, 3×3×3 k-mesh, bands at 3 k-points): 28 s on 16 vCPUs (AMD EPYC).", "HSE06+SOC single point with band energies (14 atoms, 3×3×3 k-mesh, bands at 3 k-points): 2.6 min on 32 vCPUs (AMD EPYC).", "Together these used 1.8 vCPU-hours."]}}